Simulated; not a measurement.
{"material": "amorphous P₀.₈Al₀.₂O₁.₆₇N₀.₄₂ on GaN", "family": "amorphous insulators on GaN and silicon carbide", "design": {"channel": "GaN", "host": "P", "guest": "Al", "share": 0.2, "nitrogen": 0.2}, "what": "one periodic stack of amorphous P₀.₈Al₀.₂O₁.₆₇N₀.₄₂ and GaN(0001), with two interfaces", "formula": "Al8Ga120H18N138O74P32", "method": "Quenched from the melt with the learned potential PET-MAD, and partly relaxed in r²SCAN with the channel's inner planes held. The barriers use this stack's line-up, HSE06 edges for the channel, and dielectric-dependent PBE0 edges for the vibrating glass. The channel is two mirrored halves, whose backs are capped with hydrogen and face each other across a gap.", "check_against_measurements": {"summary": "Barriers for holes were compared with 18 photoemission values from three groups, mostly of simple oxides on GaN. A change of insulator within one group's values was 0.63 eV off, against 1.03 eV for predicting no change, but among the metal oxides alone it was hardly better than predicting no change. Barriers for electrons failed the same check (1.6 eV off, no better than no change), and oxynitrides, the interface's own dipole and the other properties are unchecked.", "properties": {"barrier for holes": {"bar": "missed, with an error in a change of 0.63 eV, where 0.5 was allowed and predicting no change gives 1.03", "least_change_taken_as_resolved": "0.65 eV"}}, "failed": {"barrier for electrons": "an error in a change of 1.63 eV, against a bar of 0.50 and 1.60 for predicting no change"}}, "known_limit": "Against 12 measured cases on GaN and SiC, ten of this method's conduction edges were within about 0.8 eV, as often high as low. MgO's was about 3 eV too low, and that of an oxide of Al and Ti 1.5 eV too high. So a change in the barrier for electrons between insulators was no better than predicting none.", "caveats": ["By our own rule, a cell is partly crystallised if its cations' strongest Bragg peak is over half a perfect crystal's. Glassy ones have 0.15 to 0.4 of it, and some lie between.", "The hybrid's gaps of these glasses can miss those of real films by about 2 eV either way. Silica's is 9.9 eV against a measured 8.9 (Afanas'ev and Stesmans, 2000), and MgO's barriers on GaN are 2.3 eV for holes and 0.1 for electrons, against a measured 1.2 and 2.8 (Supardan and colleagues, 2019)."], "quench_ps": 13.8, "partly_crystallised": false, "strongest_bragg_peak_of_the_cations": 0.244, "barriers_ev": {"electrons": null, "holes": null}, "r2scan_gap_at_one_k_point_ev": 0.048, "largest_force_left_ev_angstrom": 0.144, "structure_from_learned_potential": {"lattice_angstrom": [[9.567, 5.524, 0.0], [-9.567, 5.524, 0.0], [0.0, 0.0, 50.195]], "sites_fractional": [["Ga", 0.0018, 0.5024, 0.5561], ["Ga", 0.1689, 0.8366, 0.5581], ["Ga", 0.0023, 0.001, 0.5586], ["Ga", 0.1707, 0.3392, 0.5588], ["Ga", 0.3371, 0.6718, 0.5575], ["Ga", 0.3362, 0.1705, 0.5576], ["Ga", 0.5009, 0.5043, 0.5606], ["Ga", 0.671, 0.8334, 0.5565], ["Ga", 0.5024, 0.003, 0.5511], ["Ga", 0.6725, 0.3403, 0.5578], ["Ga", 0.8383, 0.6686, 0.5607], ["Ga", 0.8379, 0.1704, 0.5584], ["N", 0.1705, 0.6706, 0.5465], ["N", 0.3354, 0.0038, 0.5454], ["N", 0.1684, 0.1703, 0.547], ["N", 0.3366, 0.5042, 0.5461], ["N", 0.5043, 0.837, 0.5449], ["N", 0.5039, 0.3396, 0.5475], ["N", 0.6689, 0.6644, 0.5465], ["N", 0.8358, 0.0033, 0.5468], ["N", 0.6701, 0.1704, 0.5459], ["N", 0.8362, 0.5037, 0.5449], ["N", 0.0035, 0.8361, 0.5462], ["N", 0.0043, 0.3344, 0.5456], ["Ga", 0.1671, 0.6671, 0.5067], ["Ga", 0.3317, 0.0003, 0.5058], ["Ga", 0.1662, 0.1671, 0.5072], ["Ga", 0.334, 0.5, 0.507], ["Ga", 0.5005, 0.8322, 0.5056], ["Ga", 0.5011, 0.3352, 0.5073], ["Ga", 0.6671, 0.6649, 0.5073], ["Ga", 0.8341, 0.0007, 0.507], ["Ga", 0.6691, 0.1691, 0.506], ["Ga", 0.8337, 0.5014, 0.5066], ["Ga", 0.9994, 0.8328, 0.5072], ["Ga", 0.0011, 0.3334, 0.5066], ["N", 0.0, 0.5, 0.4945], ["N", 0.1667, 0.8333, 0.4945], ["N", 0.0, 0.0, 0.4945], ["N", 0.1667, 0.3333, 0.4945], ["N", 0.3333, 0.6667, 0.4945], ["N", 0.3333, 0.1667, 0.4945], ["N", 0.5, 0.5, 0.4945], ["N", 0.6667, 0.8333, 0.4945], ["N", 0.5, 0.0, 0.4945], ["N", 0.6667, 0.3333, 0.4945], ["N", 0.8333, 0.6667, 0.4945], ["N", 0.8333, 0.1667, 0.4945], ["Ga", 0.0, 0.5, 0.4555], ["Ga", 0.1667, 0.8333, 0.4555], ["Ga", 0.0, 0.0, 0.4555], ["Ga", 0.1667, 0.3333, 0.4555], ["Ga", 0.3333, 0.6667, 0.4555], ["Ga", 0.3333, 0.1667, 0.4555], ["Ga", 0.5, 0.5, 0.4555], ["Ga", 0.6667, 0.8333, 0.4555], ["Ga", 0.5, 0.0, 0.4555], ["Ga", 0.6667, 0.3333, 0.4555], ["Ga", 0.8333, 0.6667, 0.4555], ["Ga", 0.8333, 0.1667, 0.4555], ["N", 0.1667, 0.6667, 0.4427], ["N", 0.3333, 1.0, 0.4427], ["N", 0.1667, 0.1667, 0.4427], ["N", 0.3333, 0.5, 0.4427], ["N", 0.5, 0.8333, 0.4427], ["N", 0.5, 0.3333, 0.4427], ["N", 0.6667, 0.6667, 0.4427], ["N", 0.8333, 1.0, 0.4427], ["N", 0.6667, 0.1667, 0.4427], ["N", 0.8333, 0.5, 0.4427], ["N", 0.0, 0.8333, 0.4427], ["N", 1.0, 0.3333, 0.4427], ["Ga", 0.1667, 0.6667, 0.4037], ["Ga", 0.3333, 1.0, 0.4037], ["Ga", 0.1667, 0.1667, 0.4037], ["Ga", 0.3333, 0.5, 0.4037], ["Ga", 0.5, 0.8333, 0.4037], ["Ga", 0.5, 0.3333, 0.4037], ["Ga", 0.6667, 0.6667, 0.4037], ["Ga", 0.8333, 1.0, 0.4037], ["Ga", 0.6667, 0.1667, 0.4037], ["Ga", 0.8333, 0.5, 0.4037], ["Ga", 0.0, 0.8333, 0.4037], ["Ga", 1.0, 0.3333, 0.4037], ["N", 0.0, 0.5, 0.391], ["N", 0.1667, 0.8333, 0.391], ["N", 0.0, 0.0, 0.391], ["N", 0.1667, 0.3333, 0.391], ["N", 0.3333, 0.6667, 0.391], ["N", 0.3333, 0.1667, 0.391], ["N", 0.5, 0.5, 0.391], ["N", 0.6667, 0.8333, 0.391], ["N", 0.5, 0.0, 0.391], ["N", 0.6667, 0.3333, 0.391], ["N", 0.8333, 0.6667, 0.391], ["N", 0.8333, 0.1667, 0.391], ["Ga", 0.0, 0.5, 0.352], ["Ga", 0.1667, 0.8333, 0.352], ["Ga", 0.0, 0.0, 0.352], ["Ga", 0.1667, 0.3333, 0.352], ["Ga", 0.3333, 0.6667, 0.352], ["Ga", 0.3333, 0.1667, 0.352], ["Ga", 0.5, 0.5, 0.352], ["Ga", 0.6667, 0.8333, 0.352], ["Ga", 0.5, 0.0, 0.352], ["Ga", 0.6667, 0.3333, 0.352], ["Ga", 0.8333, 0.6667, 0.352], ["Ga", 0.8333, 0.1667, 0.352], ["N", 0.1667, 0.6667, 0.3393], ["N", 0.3333, 1.0, 0.3393], ["N", 0.1667, 0.1667, 0.3393], ["N", 0.3333, 0.5, 0.3393], ["N", 0.5, 0.8333, 0.3393], ["N", 0.5, 0.3333, 0.3393], ["N", 0.6667, 0.6667, 0.3393], ["N", 0.8333, 1.0, 0.3393], ["N", 0.6667, 0.1667, 0.3393], ["N", 0.8333, 0.5, 0.3393], ["N", 0.0, 0.8333, 0.3393], ["N", 1.0, 0.3333, 0.3393], ["H", 0.3333, 1.0, 0.3189], ["H", 0.1667, 0.1667, 0.3189], ["H", 0.3333, 0.5, 0.3189], ["H", 0.5, 0.8333, 0.3189], ["H", 0.6667, 0.6667, 0.3189], ["H", 0.6667, 0.1667, 0.3189], ["H", 0.8333, 0.5, 0.3189], ["H", 0.0, 0.8333, 0.3189], ["H", 1.0, 0.3333, 0.3189], ["Ga", 0.0021, 0.4968, 0.0006], ["Ga", 0.177, 0.8393, 0.9989], ["Ga", 0.0018, 0.9962, 0.9964], ["Ga", 0.1587, 0.3274, 0.0002], ["Ga", 0.3389, 0.6619, 0.0002], ["Ga", 0.3399, 0.1882, 0.9957], ["Ga", 0.4842, 0.4902, 0.0009], ["Ga", 0.6655, 0.8391, 0.0006], ["Ga", 0.4971, 0.0035, 0.0016], ["Ga", 0.6721, 0.3359, 0.0083], ["Ga", 0.8298, 0.659, 0.0026], ["Ga", 0.8323, 0.1656, 0.0034], ["N", 0.1712, 0.668, 0.0108], ["N", 0.3336, 0.0081, 0.0129], ["N", 0.1636, 0.1607, 0.011], ["N", 0.3233, 0.4953, 0.0153], ["N", 0.499, 0.8351, 0.0129], ["N", 0.5062, 0.3355, 0.0142], ["N", 0.6601, 0.6653, 0.0107], ["N", 0.8373, 0.997, 0.0119], ["N", 0.6645, 0.1652, 0.015], ["N", 0.8409, 0.4998, 0.0156], ["N", 0.001, 0.8296, 0.0104], ["N", 0.9953, 0.3306, 0.0145], ["Ga", 0.1679, 0.6674, 0.051], ["Ga", 0.3332, 0.0018, 0.0512], ["Ga", 0.1669, 0.1657, 0.0505], ["Ga", 0.3314, 0.4993, 0.0527], ["Ga", 0.4992, 0.8331, 0.052], ["Ga", 0.4979, 0.3322, 0.0527], ["Ga", 0.6646, 0.666, 0.0514], ["Ga", 0.835, 0.9992, 0.0517], ["Ga", 0.6659, 0.1649, 0.0536], ["Ga", 0.836, 0.5009, 0.0538], ["Ga", 0.0018, 0.8344, 0.0509], ["Ga", 0.0006, 0.3338, 0.0526], ["N", 0.0, 0.5, 0.0645], ["N", 0.1667, 0.8333, 0.0645], ["N", 0.0, 0.0, 0.0645], ["N", 0.1667, 0.3333, 0.0645], ["N", 0.3333, 0.6667, 0.0645], ["N", 0.3333, 0.1667, 0.0645], ["N", 0.5, 0.5, 0.0645], ["N", 0.6667, 0.8333, 0.0645], ["N", 0.5, 0.0, 0.0645], ["N", 0.6667, 0.3333, 0.0645], ["N", 0.8333, 0.6667, 0.0645], ["N", 0.8333, 0.1667, 0.0645], ["Ga", 0.0, 0.5, 0.1035], ["Ga", 0.1667, 0.8333, 0.1035], ["Ga", 0.0, 0.0, 0.1035], ["Ga", 0.1667, 0.3333, 0.1035], ["Ga", 0.3333, 0.6667, 0.1035], ["Ga", 0.3333, 0.1667, 0.1035], ["Ga", 0.5, 0.5, 0.1035], ["Ga", 0.6667, 0.8333, 0.1035], ["Ga", 0.5, 0.0, 0.1035], ["Ga", 0.6667, 0.3333, 0.1035], ["Ga", 0.8333, 0.6667, 0.1035], ["Ga", 0.8333, 0.1667, 0.1035], ["N", 0.1667, 0.6667, 0.1162], ["N", 0.3333, 1.0, 0.1162], ["N", 0.1667, 0.1667, 0.1162], ["N", 0.3333, 0.5, 0.1162], ["N", 0.5, 0.8333, 0.1162], ["N", 0.5, 0.3333, 0.1162], ["N", 0.6667, 0.6667, 0.1162], ["N", 0.8333, 1.0, 0.1162], ["N", 0.6667, 0.1667, 0.1162], ["N", 0.8333, 0.5, 0.1162], ["N", 0.0, 0.8333, 0.1162], ["N", 1.0, 0.3333, 0.1162], ["Ga", 0.1667, 0.6667, 0.1552], ["Ga", 0.3333, 1.0, 0.1552], ["Ga", 0.1667, 0.1667, 0.1552], ["Ga", 0.3333, 0.5, 0.1552], ["Ga", 0.5, 0.8333, 0.1552], ["Ga", 0.5, 0.3333, 0.1552], ["Ga", 0.6667, 0.6667, 0.1552], ["Ga", 0.8333, 1.0, 0.1552], ["Ga", 0.6667, 0.1667, 0.1552], ["Ga", 0.8333, 0.5, 0.1552], ["Ga", 0.0, 0.8333, 0.1552], ["Ga", 1.0, 0.3333, 0.1552], ["N", 0.0, 0.5, 0.168], ["N", 0.1667, 0.8333, 0.168], ["N", 0.0, 0.0, 0.168], ["N", 0.1667, 0.3333, 0.168], ["N", 0.3333, 0.6667, 0.168], ["N", 0.3333, 0.1667, 0.168], ["N", 0.5, 0.5, 0.168], ["N", 0.6667, 0.8333, 0.168], ["N", 0.5, 0.0, 0.168], ["N", 0.6667, 0.3333, 0.168], ["N", 0.8333, 0.6667, 0.168], ["N", 0.8333, 0.1667, 0.168], ["Ga", 0.0, 0.5, 0.207], ["Ga", 0.1667, 0.8333, 0.207], ["Ga", 0.0, 0.0, 0.207], ["Ga", 0.1667, 0.3333, 0.207], ["Ga", 0.3333, 0.6667, 0.207], ["Ga", 0.3333, 0.1667, 0.207], ["Ga", 0.5, 0.5, 0.207], ["Ga", 0.6667, 0.8333, 0.207], ["Ga", 0.5, 0.0, 0.207], ["Ga", 0.6667, 0.3333, 0.207], ["Ga", 0.8333, 0.6667, 0.207], ["Ga", 0.8333, 0.1667, 0.207], ["N", 0.1667, 0.6667, 0.2197], ["N", 0.3333, 1.0, 0.2197], ["N", 0.1667, 0.1667, 0.2197], ["N", 0.3333, 0.5, 0.2197], ["N", 0.5, 0.8333, 0.2197], ["N", 0.5, 0.3333, 0.2197], ["N", 0.6667, 0.6667, 0.2197], ["N", 0.8333, 1.0, 0.2197], ["N", 0.6667, 0.1667, 0.2197], ["N", 0.8333, 0.5, 0.2197], ["N", 0.0, 0.8333, 0.2197], ["N", 1.0, 0.3333, 0.2197], ["H", 0.3333, 1.0, 0.24], ["H", 0.1667, 0.1667, 0.24], ["H", 0.3333, 0.5, 0.24], ["H", 0.5, 0.8333, 0.24], ["H", 0.6667, 0.6667, 0.24], ["H", 0.6667, 0.1667, 0.24], ["H", 0.8333, 0.5, 0.24], ["H", 0.0, 0.8333, 0.24], ["H", 1.0, 0.3333, 0.24], ["N", 0.4651, 0.5269, 0.601], ["O", 0.847, 0.6283, 0.9226], ["O", 0.9821, 0.4724, 0.5927], ["P", 0.069, 0.0372, 0.7367], ["O", 0.2706, 0.0825, 0.8691], ["O", 0.983, 0.403, 0.7475], ["O", 0.4452, 0.1332, 0.7204], ["O", 0.7668, 0.7707, 0.8638], ["P", 0.2438, 0.033, 0.8403], ["O", 0.2992, 0.5114, 0.6392], ["O", 0.9185, 0.6529, 0.8727], ["O", 0.0991, 0.1888, 0.7298], ["P", 0.9924, 0.9913, 0.9289], ["O", 0.9344, 0.0938, 0.9285], ["P", 0.775, 0.4232, 0.6515], ["O", 0.1553, 0.2769, 0.7939], ["O", 0.1838, 0.0293, 0.717], ["O", 0.3997, 0.6253, 0.9665], ["O", 0.6967, 0.2038, 0.7128], ["O", 0.4357, 0.2868, 0.9022], ["O", 0.3324, 0.5337, 0.8814], ["O", 0.9292, 0.3091, 0.9267], ["O", 0.8578, 0.3685, 0.6339], ["O", 0.22, 0.5013, 0.7716], ["O", 0.1434, 0.0727, 0.919], ["P", 0.2777, 0.3995, 0.7787], ["N", 0.1753, 0.0098, 0.6291], ["P", 0.054, 0.4005, 0.9469], ["O", 0.9917, 0.4734, 0.9638], ["O", 0.3713, 0.7222, 0.6711], ["O", 0.6469, 0.8847, 0.9608], ["P", 0.7392, 0.5784, 0.9442], ["O", 0.4252, 0.4804, 0.9259], ["N", 0.5067, 0.0109, 0.9622], ["N", 0.7893, 0.6084, 0.7995], ["O", 0.3121, 0.8792, 0.6397], ["O", 0.9872, 0.9843, 0.5949], ["O", 0.6219, 0.5472, 0.8941], ["P", 0.3299, 0.1654, 0.6241], ["P", 0.4172, 0.6816, 0.8877], ["N", 0.8484, 0.6561, 0.5965], ["Al", 0.2565, 0.774, 0.7639], ["N", 0.5153, 0.0027, 0.8504], ["O", 0.2211, 0.861, 0.5939], ["Al", 0.299, 0.1094, 0.903], ["O", 0.9163, 0.9865, 0.8012], ["O", 0.3071, 0.2952, 0.6318], ["N", 0.6681, 0.823, 0.8197], ["P", 0.4214, 0.4451, 0.8283], ["O", 0.7924, 0.5599, 0.9704], ["P", 0.4255, 0.6323, 0.6591], ["O", 0.5707, 0.0419, 0.7473], ["O", 0.3415, 0.7578, 0.8302], ["P", 0.437, 0.8397, 0.8532], ["O", 0.3768, 0.3713, 0.9739], ["P", 0.2545, 0.3294, 0.7255], ["O", 0.0542, 0.5862, 0.8428], ["O", 0.1778, 0.874, 0.8409], ["P", 0.6444, 0.7401, 0.8463], ["P", 0.3003, 0.993, 0.7204], ["O", 0.3491, 0.7796, 0.8804], ["O", 0.8794, 0.1699, 0.8834], ["P", 0.3134, 0.4215, 0.6163], ["O", 0.1843, 0.5009, 0.9309], ["P", 0.0103, 0.9927, 0.6252], ["O", 0.1475, 0.075, 0.8269], ["P", 0.6945, 0.1774, 0.681], ["O", 0.8432, 0.208, 0.5954], ["Al", 0.3934, 0.8943, 0.6707], ["O", 0.9072, 0.8359, 0.6362], ["O", 0.7117, 0.3388, 0.5944], ["P", 0.5927, 0.1859, 0.7353], ["P", 0.195, 0.8707, 0.6233], ["O", 0.8205, 0.1778, 0.6727], ["Al", 0.814, 0.7023, 0.8927], ["O", 0.1961, 0.6485, 0.7387], ["O", 0.2375, 0.8646, 0.9625], ["N", 0.5348, 0.7718, 0.8629], ["O", 0.4334, 0.8311, 0.7743], ["O", 0.3514, 0.1827, 0.5939], ["P", 0.6566, 0.0331, 0.9513], ["N", 0.116, 0.3194, 0.9638], ["O", 0.3552, 0.1281, 0.9617], ["P", 0.7631, 0.9215, 0.7979], ["O", 0.0013, 0.1001, 0.64], ["O", 0.2026, 0.442, 0.7222], ["P", 0.9398, 0.5328, 0.8638], ["O", 0.6449, 0.7968, 0.593], ["N", 0.4024, 0.4896, 0.8002], ["N", 0.3316, 0.3578, 0.7537], ["O", 0.5655, 0.5786, 0.8401], ["O", 0.6746, 0.6722, 0.9478], ["O", 0.63, 0.298, 0.7541], ["P", 0.5684, 0.9706, 0.7744], ["Al", 0.0982, 0.1, 0.7953], ["P", 0.495, 0.0601, 0.8229], ["O", 0.3216, 0.3168, 0.7017], ["O", 0.7762, 0.1417, 0.9685], ["N", 0.384, 0.1055, 0.8214], ["O", 0.4931, 0.7413, 0.9137], ["Al", 0.2978, 0.4431, 0.9513], ["O", 0.5253, 0.7327, 0.6351], ["Al", 0.1711, 0.7332, 0.8233], ["O", 0.1267, 0.0433, 0.7651], ["P", 0.8937, 0.6926, 0.6249], ["O", 0.6149, 0.4268, 0.9362], ["N", 0.5842, 0.0708, 0.7988], ["P", 0.5184, 0.4336, 0.9127], ["P", 0.8488, 0.3451, 0.6027], ["O", 0.4413, 0.1685, 0.6399], ["O", 0.1929, 0.3655, 0.5967], ["O", 0.1497, 0.7343, 0.7906], ["N", 0.6917, 0.0684, 0.9213], ["P", 0.3608, 0.0006, 0.951], ["O", 0.3568, 0.0076, 0.9206], ["O", 0.4931, 0.5748, 0.675], ["P", 0.1326, 0.4921, 0.7441], ["N", 0.6825, 0.3181, 0.6722], ["O", 0.2932, 0.9051, 0.6967], ["O", 0.9279, 0.9257, 0.7313], ["Al", 0.5421, 0.7157, 0.9449], ["O", 0.0578, 0.7361, 0.6319], ["O", 0.2841, 0.9241, 0.7469], ["P", 0.5056, 0.6933, 0.6051], ["N", 0.7816, 0.5265, 0.8127], ["O", 0.9864, 0.9515, 0.9587], ["N", 0.7081, 0.9592, 0.7733], ["O", 0.5552, 0.0417, 0.6756], ["N", 0.8102, 0.5751, 0.6478], ["O", 0.3824, 0.7061, 0.5941], ["P", 0.8526, 0.1572, 0.9119], ["O", 0.9029, 0.871, 0.9102]]}, "structure_after_r2scan": {"lattice_angstrom": [[9.567, 5.524, 0.0], [-9.567, 5.524, 0.0], [0.0, 0.0, 50.195]], "sites_fractional": [["Ga", 0.0006, 0.5026, 0.5566], ["Ga", 0.1688, 0.8382, 0.5571], ["Ga", 0.0, 0.001, 0.5586], ["Ga", 0.1687, 0.3372, 0.559], ["Ga", 0.3376, 0.6743, 0.5575], ["Ga", 0.3333, 0.1666, 0.5565], ["Ga", 0.4984, 0.5027, 0.5607], ["Ga", 0.6657, 0.833, 0.5569], ["Ga", 0.5038, 0.0045, 0.5632], ["Ga", 0.6709, 0.3372, 0.5577], ["Ga", 0.8352, 0.6683, 0.5603], ["Ga", 0.8332, 0.1705, 0.559], ["N", 0.1687, 0.6697, 0.5464], ["N", 0.335, 0.0027, 0.5455], ["N", 0.165, 0.1696, 0.5462], ["N", 0.3342, 0.503, 0.5464], ["N", 0.5025, 0.8372, 0.5451], ["N", 0.5023, 0.3387, 0.5475], ["N", 0.6659, 0.6642, 0.5465], ["N", 0.8331, 0.0029, 0.5471], ["N", 0.6698, 0.1711, 0.5457], ["N", 0.8354, 0.5045, 0.545], ["N", 0.0005, 0.836, 0.5461], ["N", 0.0031, 0.3345, 0.546], ["Ga", 0.1672, 0.6672, 0.5069], ["Ga", 0.3349, 0.0003, 0.5071], ["Ga", 0.1658, 0.1669, 0.5072], ["Ga", 0.3339, 0.5004, 0.5074], ["Ga", 0.5005, 0.8351, 0.507], ["Ga", 0.5011, 0.3351, 0.5075], ["Ga", 0.6665, 0.6655, 0.5076], ["Ga", 0.8331, 0.0008, 0.5074], ["Ga", 0.6662, 0.1661, 0.5074], ["Ga", 0.8332, 0.5008, 0.5069], ["Ga", 0.9996, 0.8333, 0.5073], ["Ga", 0.0002, 0.3328, 0.5071], ["N", 0.0, 0.5, 0.4945], ["N", 0.1667, 0.8333, 0.4945], ["N", 0.0, 0.0, 0.4945], ["N", 0.1667, 0.3333, 0.4945], ["N", 0.3333, 0.6667, 0.4945], ["N", 0.3333, 0.1667, 0.4945], ["N", 0.5, 0.5, 0.4945], ["N", 0.6667, 0.8333, 0.4945], ["N", 0.5, 0.0, 0.4945], ["N", 0.6667, 0.3333, 0.4945], ["N", 0.8333, 0.6667, 0.4945], ["N", 0.8333, 0.1667, 0.4945], ["Ga", 0.0, 0.5, 0.4555], ["Ga", 0.1667, 0.8333, 0.4555], ["Ga", 0.0, 0.0, 0.4555], ["Ga", 0.1667, 0.3333, 0.4555], ["Ga", 0.3333, 0.6667, 0.4555], ["Ga", 0.3333, 0.1667, 0.4555], ["Ga", 0.5, 0.5, 0.4555], ["Ga", 0.6667, 0.8333, 0.4555], ["Ga", 0.5, 0.0, 0.4555], ["Ga", 0.6667, 0.3333, 0.4555], ["Ga", 0.8333, 0.6667, 0.4555], ["Ga", 0.8333, 0.1667, 0.4555], ["N", 0.1667, 0.6667, 0.4427], ["N", 0.3333, 1.0, 0.4427], ["N", 0.1667, 0.1667, 0.4427], ["N", 0.3333, 0.5, 0.4427], ["N", 0.5, 0.8333, 0.4427], ["N", 0.5, 0.3333, 0.4427], ["N", 0.6667, 0.6667, 0.4427], ["N", 0.8333, 1.0, 0.4427], ["N", 0.6667, 0.1667, 0.4427], ["N", 0.8333, 0.5, 0.4427], ["N", 0.0, 0.8333, 0.4427], ["N", 1.0, 0.3333, 0.4427], ["Ga", 0.1667, 0.6667, 0.4037], ["Ga", 0.3333, 1.0, 0.4037], ["Ga", 0.1667, 0.1667, 0.4037], ["Ga", 0.3333, 0.5, 0.4037], ["Ga", 0.5, 0.8333, 0.4037], ["Ga", 0.5, 0.3333, 0.4037], ["Ga", 0.6667, 0.6667, 0.4037], ["Ga", 0.8333, 1.0, 0.4037], ["Ga", 0.6667, 0.1667, 0.4037], ["Ga", 0.8333, 0.5, 0.4037], ["Ga", 0.0, 0.8333, 0.4037], ["Ga", 1.0, 0.3333, 0.4037], ["N", 0.0, 0.5, 0.391], ["N", 0.1667, 0.8333, 0.391], ["N", 0.0, 0.0, 0.391], ["N", 0.1667, 0.3333, 0.391], ["N", 0.3333, 0.6667, 0.391], ["N", 0.3333, 0.1667, 0.391], ["N", 0.5, 0.5, 0.391], ["N", 0.6667, 0.8333, 0.391], ["N", 0.5, 0.0, 0.391], ["N", 0.6667, 0.3333, 0.391], ["N", 0.8333, 0.6667, 0.391], ["N", 0.8333, 0.1667, 0.391], ["Ga", 0.0, 0.5, 0.352], ["Ga", 0.1667, 0.8333, 0.352], ["Ga", 0.0, 0.0, 0.352], ["Ga", 0.1667, 0.3333, 0.352], ["Ga", 0.3333, 0.6667, 0.352], ["Ga", 0.3333, 0.1667, 0.352], ["Ga", 0.5, 0.5, 0.352], ["Ga", 0.6667, 0.8333, 0.352], ["Ga", 0.5, 0.0, 0.352], ["Ga", 0.6667, 0.3333, 0.352], ["Ga", 0.8333, 0.6667, 0.352], ["Ga", 0.8333, 0.1667, 0.352], ["N", 0.1667, 0.6667, 0.3393], ["N", 0.3333, 1.0, 0.3393], ["N", 0.1667, 0.1667, 0.3393], ["N", 0.3333, 0.5, 0.3393], ["N", 0.5, 0.8333, 0.3393], ["N", 0.5, 0.3333, 0.3393], ["N", 0.6667, 0.6667, 0.3393], ["N", 0.8333, 1.0, 0.3393], ["N", 0.6667, 0.1667, 0.3393], ["N", 0.8333, 0.5, 0.3393], ["N", 0.0, 0.8333, 0.3393], ["N", 1.0, 0.3333, 0.3393], ["H", 0.3333, 1.0, 0.3189], ["H", 0.1667, 0.1667, 0.3189], ["H", 0.3333, 0.5, 0.3189], ["H", 0.5, 0.8333, 0.3189], ["H", 0.6667, 0.6667, 0.3189], ["H", 0.6667, 0.1667, 0.3189], ["H", 0.8333, 0.5, 0.3189], ["H", 0.0, 0.8333, 0.3189], ["H", 1.0, 0.3333, 0.3189], ["Ga", 0.0013, 0.4956, 0.0002], ["Ga", 0.1755, 0.8378, 0.9987], ["Ga", 0.0005, 0.9947, 0.9966], ["Ga", 0.159, 0.3268, 0.9997], ["Ga", 0.3396, 0.6624, 0.9997], ["Ga", 0.3386, 0.1825, 0.9969], ["Ga", 0.4837, 0.4882, 0.0006], ["Ga", 0.665, 0.8376, 0.9998], ["Ga", 0.4964, 0.0017, 0.0015], ["Ga", 0.6707, 0.3343, 0.0072], ["Ga", 0.8294, 0.6586, 0.0023], ["Ga", 0.831, 0.1643, 0.0031], ["N", 0.1708, 0.6669, 0.0105], ["N", 0.3329, 0.0055, 0.0131], ["N", 0.1634, 0.1602, 0.0109], ["N", 0.3236, 0.4955, 0.0149], ["N", 0.4996, 0.8344, 0.0127], ["N", 0.5044, 0.3336, 0.0141], ["N", 0.6596, 0.6641, 0.0105], ["N", 0.8363, 0.9959, 0.0117], ["N", 0.6634, 0.164, 0.0149], ["N", 0.8399, 0.4988, 0.0152], ["N", 0.0006, 0.8288, 0.0105], ["N", 0.9948, 0.3295, 0.0142], ["Ga", 0.1679, 0.6672, 0.0509], ["Ga", 0.3331, 0.0013, 0.0514], ["Ga", 0.1665, 0.1657, 0.0507], ["Ga", 0.3312, 0.4993, 0.0525], ["Ga", 0.4993, 0.833, 0.0519], ["Ga", 0.4982, 0.3323, 0.0528], ["Ga", 0.6645, 0.666, 0.0513], ["Ga", 0.8346, 0.9989, 0.0516], ["Ga", 0.6658, 0.1651, 0.0535], ["Ga", 0.8358, 0.5006, 0.0535], ["Ga", 0.0016, 0.8342, 0.051], ["Ga", 0.0005, 0.3337, 0.0524], ["N", 0.0, 0.5, 0.0645], ["N", 0.1667, 0.8333, 0.0645], ["N", 0.0, 0.0, 0.0645], ["N", 0.1667, 0.3333, 0.0645], ["N", 0.3333, 0.6667, 0.0645], ["N", 0.3333, 0.1667, 0.0645], ["N", 0.5, 0.5, 0.0645], ["N", 0.6667, 0.8333, 0.0645], ["N", 0.5, 0.0, 0.0645], ["N", 0.6667, 0.3333, 0.0645], ["N", 0.8333, 0.6667, 0.0645], ["N", 0.8333, 0.1667, 0.0645], ["Ga", 0.0, 0.5, 0.1035], ["Ga", 0.1667, 0.8333, 0.1035], ["Ga", 0.0, 0.0, 0.1035], ["Ga", 0.1667, 0.3333, 0.1035], ["Ga", 0.3333, 0.6667, 0.1035], ["Ga", 0.3333, 0.1667, 0.1035], ["Ga", 0.5, 0.5, 0.1035], ["Ga", 0.6667, 0.8333, 0.1035], ["Ga", 0.5, 0.0, 0.1035], ["Ga", 0.6667, 0.3333, 0.1035], ["Ga", 0.8333, 0.6667, 0.1035], ["Ga", 0.8333, 0.1667, 0.1035], ["N", 0.1667, 0.6667, 0.1162], ["N", 0.3333, 1.0, 0.1162], ["N", 0.1667, 0.1667, 0.1162], ["N", 0.3333, 0.5, 0.1162], ["N", 0.5, 0.8333, 0.1162], ["N", 0.5, 0.3333, 0.1162], ["N", 0.6667, 0.6667, 0.1162], ["N", 0.8333, 1.0, 0.1162], ["N", 0.6667, 0.1667, 0.1162], ["N", 0.8333, 0.5, 0.1162], ["N", 0.0, 0.8333, 0.1162], ["N", 1.0, 0.3333, 0.1162], ["Ga", 0.1667, 0.6667, 0.1552], ["Ga", 0.3333, 1.0, 0.1552], ["Ga", 0.1667, 0.1667, 0.1552], ["Ga", 0.3333, 0.5, 0.1552], ["Ga", 0.5, 0.8333, 0.1552], ["Ga", 0.5, 0.3333, 0.1552], ["Ga", 0.6667, 0.6667, 0.1552], ["Ga", 0.8333, 1.0, 0.1552], ["Ga", 0.6667, 0.1667, 0.1552], ["Ga", 0.8333, 0.5, 0.1552], ["Ga", 0.0, 0.8333, 0.1552], ["Ga", 1.0, 0.3333, 0.1552], ["N", 0.0, 0.5, 0.168], ["N", 0.1667, 0.8333, 0.168], ["N", 0.0, 0.0, 0.168], ["N", 0.1667, 0.3333, 0.168], ["N", 0.3333, 0.6667, 0.168], ["N", 0.3333, 0.1667, 0.168], ["N", 0.5, 0.5, 0.168], ["N", 0.6667, 0.8333, 0.168], ["N", 0.5, 0.0, 0.168], ["N", 0.6667, 0.3333, 0.168], ["N", 0.8333, 0.6667, 0.168], ["N", 0.8333, 0.1667, 0.168], ["Ga", 0.0, 0.5, 0.207], ["Ga", 0.1667, 0.8333, 0.207], ["Ga", 0.0, 0.0, 0.207], ["Ga", 0.1667, 0.3333, 0.207], ["Ga", 0.3333, 0.6667, 0.207], ["Ga", 0.3333, 0.1667, 0.207], ["Ga", 0.5, 0.5, 0.207], ["Ga", 0.6667, 0.8333, 0.207], ["Ga", 0.5, 0.0, 0.207], ["Ga", 0.6667, 0.3333, 0.207], ["Ga", 0.8333, 0.6667, 0.207], ["Ga", 0.8333, 0.1667, 0.207], ["N", 0.1667, 0.6667, 0.2197], ["N", 0.3333, 1.0, 0.2197], ["N", 0.1667, 0.1667, 0.2197], ["N", 0.3333, 0.5, 0.2197], ["N", 0.5, 0.8333, 0.2197], ["N", 0.5, 0.3333, 0.2197], ["N", 0.6667, 0.6667, 0.2197], ["N", 0.8333, 1.0, 0.2197], ["N", 0.6667, 0.1667, 0.2197], ["N", 0.8333, 0.5, 0.2197], ["N", 0.0, 0.8333, 0.2197], ["N", 1.0, 0.3333, 0.2197], ["H", 0.3333, 1.0, 0.24], ["H", 0.1667, 0.1667, 0.24], ["H", 0.3333, 0.5, 0.24], ["H", 0.5, 0.8333, 0.24], ["H", 0.6667, 0.6667, 0.24], ["H", 0.6667, 0.1667, 0.24], ["H", 0.8333, 0.5, 0.24], ["H", 0.0, 0.8333, 0.24], ["H", 1.0, 0.3333, 0.24], ["N", 0.4582, 0.5217, 0.6015], ["O", 0.85, 0.6272, 0.9215], ["O", 0.98, 0.4781, 0.5933], ["P", 0.0439, 0.0084, 0.7425], ["O", 0.2416, 0.0678, 0.872], ["O", 0.9535, 0.3517, 0.7561], ["O", 0.3981, 0.1068, 0.7203], ["O", 0.7778, 0.7779, 0.8636], ["P", 0.2225, 0.0141, 0.8436], ["O", 0.2892, 0.5058, 0.6393], ["O", 0.9121, 0.643, 0.8711], ["O", 0.0729, 0.1584, 0.7349], ["P", 0.9914, 0.9911, 0.9296], ["O", 0.9207, 0.0824, 0.9291], ["P", 0.7577, 0.4243, 0.6502], ["O", 0.1921, 0.2703, 0.7998], ["O", 0.1352, 0.9862, 0.7193], ["O", 0.3981, 0.631, 0.9654], ["O", 0.655, 0.2116, 0.7109], ["O", 0.4276, 0.2958, 0.9028], ["O", 0.3514, 0.5463, 0.8804], ["O", 0.9281, 0.3054, 0.9264], ["O", 0.8528, 0.3772, 0.6344], ["O", 0.2031, 0.4719, 0.775], ["O", 0.1438, 0.0856, 0.9216], ["P", 0.2845, 0.3888, 0.78], ["N", 0.1636, 0.0082, 0.6291], ["P", 0.0534, 0.398, 0.9463], ["O", 0.9918, 0.4712, 0.9633], ["O", 0.3572, 0.7157, 0.6707], ["O", 0.6423, 0.8827, 0.96], ["P", 0.7447, 0.5842, 0.9435], ["O", 0.4361, 0.5008, 0.9263], ["N", 0.5027, 0.009, 0.9621], ["N", 0.7887, 0.5755, 0.7822], ["O", 0.295, 0.8692, 0.6386], ["O", 0.9781, 0.9913, 0.5951], ["O", 0.6241, 0.5514, 0.8931], ["P", 0.3163, 0.1611, 0.6219], ["P", 0.4386, 0.6954, 0.8855], ["N", 0.8394, 0.6621, 0.5961], ["Al", 0.2314, 0.7442, 0.764], ["N", 0.5154, 0.9942, 0.842], ["O", 0.1955, 0.852, 0.5937], ["Al", 0.2938, 0.1166, 0.9044], ["O", 0.918, 0.0453, 0.797], ["O", 0.3049, 0.2935, 0.6329], ["N", 0.7008, 0.8334, 0.8175], ["P", 0.4448, 0.4545, 0.8255], ["O", 0.7983, 0.5654, 0.9696], ["P", 0.4124, 0.6247, 0.6594], ["O", 0.5434, 0.0206, 0.7419], ["O", 0.3363, 0.7368, 0.829], ["P", 0.4432, 0.8355, 0.849], ["O", 0.3792, 0.3776, 0.9728], ["P", 0.2233, 0.2991, 0.7272], ["O", 0.0444, 0.5667, 0.8428], ["O", 0.1859, 0.8606, 0.8446], ["P", 0.6641, 0.7488, 0.8439], ["P", 0.2603, 0.9603, 0.7195], ["O", 0.3692, 0.791, 0.8778], ["O", 0.8768, 0.1647, 0.8835], ["P", 0.307, 0.4164, 0.6166], ["O", 0.1823, 0.4982, 0.93], ["P", 0.9999, 0.9959, 0.6253], ["O", 0.1041, 0.0228, 0.8297], ["P", 0.6606, 0.1754, 0.6796], ["O", 0.8436, 0.2148, 0.5962], ["Al", 0.37, 0.8823, 0.6697], ["O", 0.8937, 0.8396, 0.636], ["O", 0.7106, 0.3449, 0.5945], ["P", 0.5497, 0.1655, 0.7339], ["P", 0.1784, 0.8664, 0.623], ["O", 0.7882, 0.173, 0.6739], ["Al", 0.8202, 0.7044, 0.8919], ["O", 0.1451, 0.6015, 0.743], ["O", 0.2338, 0.8682, 0.9622], ["N", 0.5494, 0.7786, 0.8592], ["O", 0.4155, 0.8024, 0.7687], ["O", 0.3139, 0.185, 0.5922], ["P", 0.6525, 0.0307, 0.9512], ["N", 0.117, 0.3192, 0.9633], ["O", 0.3573, 0.1322, 0.9623], ["P", 0.7647, 0.9481, 0.7965], ["O", 0.9945, 0.1039, 0.6406], ["O", 0.1633, 0.4055, 0.7257], ["P", 0.9261, 0.518, 0.8629], ["O", 0.6379, 0.7903, 0.5935], ["N", 0.4223, 0.4993, 0.7974], ["N", 0.3183, 0.3404, 0.7534], ["O", 0.5897, 0.5884, 0.8371], ["O", 0.684, 0.6814, 0.947], ["O", 0.5793, 0.2656, 0.7549], ["P", 0.5312, 0.9537, 0.7702], ["Al", 0.0961, 0.0905, 0.7986], ["P", 0.4559, 0.0471, 0.8189], ["O", 0.277, 0.2819, 0.7021], ["O", 0.7715, 0.1389, 0.9685], ["N", 0.3617, 0.1091, 0.8258], ["O", 0.5154, 0.7571, 0.9114], ["Al", 0.299, 0.4481, 0.951], ["O", 0.517, 0.7241, 0.6359], ["Al", 0.1667, 0.719, 0.825], ["O", 0.1226, 0.0244, 0.769], ["P", 0.8795, 0.6955, 0.6248], ["O", 0.616, 0.4336, 0.9357], ["N", 0.49, 0.0406, 0.7899], ["P", 0.5205, 0.4432, 0.9124], ["P", 0.8465, 0.3506, 0.6032], ["O", 0.4342, 0.1549, 0.6331], ["O", 0.1865, 0.3595, 0.5972], ["O", 0.1449, 0.731, 0.7926], ["N", 0.6869, 0.0708, 0.9212], ["P", 0.3591, 0.0036, 0.9512], ["O", 0.3549, 0.0145, 0.9209], ["O", 0.4738, 0.5651, 0.6765], ["P", 0.0985, 0.4496, 0.7496], ["N", 0.65, 0.3115, 0.6681], ["O", 0.2565, 0.8854, 0.6942], ["O", 0.8977, 0.8999, 0.7419], ["Al", 0.5411, 0.7113, 0.9432], ["O", 0.0405, 0.7362, 0.633], ["O", 0.2527, 0.8838, 0.7445], ["P", 0.4986, 0.688, 0.6056], ["N", 0.7778, 0.5173, 0.8005], ["O", 0.9815, 0.9468, 0.9591], ["N", 0.6824, 0.9771, 0.7761], ["O", 0.5224, 0.0378, 0.6751], ["N", 0.7899, 0.5751, 0.6468], ["O", 0.3755, 0.7001, 0.5947], ["P", 0.8479, 0.1532, 0.912], ["O", 0.9156, 0.8727, 0.9097]]}, "definitions": "The barrier for holes is the channel's valence edge less the insulator's, and that for electrons is the insulator's conduction edge less the channel's. By our own rule, the glass's valence edge passes over one filled level for every 20 anions, which in oxides usually puts it 0.2 to 0.7 eV under the highest, and with nitrogen can put it further. Its conduction edge passes over up to as many empty levels that are spread over fewer than ten atoms.", "notes_on_the_results": {"why_null": "Most of this design's stacks have no gap, so charge can cross their interfaces and pin the line-up. The mean barriers are left null, as are those of each stack with no gap."}, "run_times": ["r²SCAN and HSE06 on the channel's crystal (4 atoms): 11 s on 16 vCPUs (Intel Xeon).", "melt, quench and vibrations of the glass with PET-MAD, 6 runs (108 atoms): 1,962 to 2,296 s each on 4 vCPUs (AMD EPYC).", "r²SCAN relaxation of the glass in the DFT code, 6 runs (108 atoms): 320 to 1,311 s each on 16 vCPUs (AMD EPYC, Intel Xeon).", "levels of the glass in the DFT code, once with HSE06 and twice with dielectric-dependent PBE0, 6 runs (108 atoms): 285 to 756 s each on 16 vCPUs (Intel Xeon).", "melt and quench of the insulator on the channel with PET-MAD, 10 runs (300 atoms): 749 to 3,875 s each on 16 vCPUs (AMD EPYC, Intel Xeon).", "r²SCAN relaxation of the stack in the DFT code, 10 runs (390 atoms): 839 to 1,822 s each on 16 vCPUs (Intel Xeon)."]}